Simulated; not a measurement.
{"formula": "YSc3(BO3)4", "space_group": "R32", "property": "piezoelectric response", "method": {"name": "r²SCAN, from the Berry phases and stresses of strained cells, the Born charges and the vibrations at Γ, at 0 K", "program": "dft", "known_error": "In our tests of r²SCAN on three crystals like wurtzite, d₃₃ was 2 to 20% from the measured one, and a soft crystal's coefficients, or those whose electrons' and atoms' parts largely cancel, can be much further off."}, "notes": ["The coefficients are the independent ones of one domain, in Voigt's notation, with x along a and y in the plane of a and b. e is for a held strain, and d for a free crystal. Both change sign in the inverted crystal.", "The remaining notes are on the crystal's structure and ground state.", "The gap in r²SCAN is typically 20 to 30% too narrow, by our tests."], "values": {"largest_longitudinal_e_C_per_m2": 0.61, "largest_longitudinal_d_pC_per_N": 7.3, "largest_shear_d_pC_per_N": 21.1, "size_of_hydrostatic_d_pC_per_N": 0.0, "largest_longitudinal_g_mV_m_per_N": 60.0, "largest_thickness_coupling_k2_percent": 1.1, "largest_shear_thickness_coupling_k2_percent": 6.8, "largest_clamped_film_e31f_C_per_m2": 1.07, "largest_harvesting_figure_GPa": 10.5, "e_C_per_m2": {"e11": 0.61, "e14": -0.32}, "d_pC_per_N": {"d11": 7.3, "d14": -18.6}, "elastic_constants_GPa": {"C11": 318, "C12": 152, "C13": 105, "C33": 198, "C44": 42.9, "C14": 32.6}}, "structure": {"cell": {"a": 9.745, "c": 7.873}, "sites": [["Y", "3a", 0, 0, 0], ["Sc", "9d", 0.5451, 0, 0], ["B", "3b", 0, 0, 0.5], ["B", "9e", 0.4544, 0, 0.5], ["O", "9e", 0.5948, 0, 0.5], ["O", "9e", 0.8593, 0, 0.5], ["O", "18f", 0.0166, 0.2054, 0.1755]], "relaxed_in": "r²SCAN", "starting_structure": "a calculated one from the Alexandria database"}, "ground_state": {"method": "r²SCAN", "program": "dft", "energy_above_hull_meV_per_atom": 18, "magnetic_order": "none"}, "notes_on_the_results": {"notes": ["The longitudinal e is largest in size along a, at +0.61 C/m². Of that, −0.27 comes from the electrons with the atoms held, and +0.88 from the atoms' shifts, to which the vibration at 93 cm⁻¹ (48% Y, 34% O and 16% Sc, by kinetic energy) gives +0.50.", "A plate's most nearly longitudinal thickness vibration has a coupling k² of up to 1.1%, with the plate's normal along a. Along it, the static permittivity with the cell held is 12.1, and the stiffness against stretching is 318 GPa. A shear thickness vibration's k² is up to 6.8%, with the normal along (x, y, z) = (0.00, −0.84, 0.54). Its motion is along (x, y, z) = (1.00, 0.00, 0.00), with an e of 0.57 C/m² in size and a stiffness at zero field of 41.2 GPa. The static permittivity along that normal is 12.3.", "In a film that its substrate holds in the plane, the transverse coefficient e₃₁,f, which is the charge on its faces for a stretch in the plane, is up to 1.07 C/m² in size, with the film's normal along a. With that normal, e₃₁,f is −1.07 C/m² for a stretch along (x, y, z) = (0.00, 0.92, 0.40), against −0.03 for one across that. Of the −1.07, +0.39 comes from the electrons with the atoms held, and −1.46 from the atoms' shifts, to which the vibration at 93 cm⁻¹ (48% Y, 34% O and 16% Sc, by kinetic energy) gives −0.86. The harvesting figure e₃₁,f²/ε is up to 10.5 GPa, with the normal along a, where the film's relative permittivity is 12.3.", "In size, the largest longitudinal d is 7.3 pC/N, along a. The largest voltage coefficient g of a plate with electrodes on its faces, which is d over the free crystal's permittivity, both along its normal, is 60.0 mV m/N, along a. The largest shear coefficient of any cut is 21.1 pC/N in size, with the field along (x, y, z) = (0.00, 0.94, 0.33), and the shear in the plane normal to the field. The crystal isn't polar, so an equal pressure on all sides gives no polarisation."]}, "run_times": {"this_property": ["r²SCAN DFPT Γ-point phonons, permittivity and Born charges with their ground state (20 atoms, 54 k-points, further k-points of its own for the field's response): 43 s on 16 vCPUs (Intel Xeon).", "r²SCAN single point with Berry-phase polarisation, 5 runs (20 atoms, 4×4×4 k-mesh): 12 to 19 s each on 4 vCPUs (Intel Xeon), summing to 85 s.", "Together these used 17 vCPU-minutes."]}}